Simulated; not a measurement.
{"material": "amorphous Ga₁₇Se₈₃", "family": "selector and phase-change alloys", "design": {"base": "Se", "second": "Ga", "second_percent": 17, "third": null, "third_percent": 0, "fourth": null, "fourth_percent": 0}, "nominal_atomic_percent": {"Ga": 17.0, "Se": 83.0}, "method": "One cell of this glass. A learned potential (a NEP) made a melt of about 100 atoms at 1400 K. The DFT code then cooled it on r²SCAN+rVV10's own forces, from 1200 to 300 K at 14 K/ps under 0.3 GPa, at Γ, with large-core PAW datasets, a cutoff of 300 eV, a smearing of 0.15 eV, steps of 10 fs and a loose convergence of the electrons. It then relaxed the atoms and the volume at 0 K, with its usual datasets. One cell's values scatter about the glass's. The load was chosen to bring six trial glasses near their measured densities when a learned potential cooled them. So fast a quench leaves more disorder than a real glass has, and the composition may really crystallise or unmix. The DFT code calculated the cells in r²SCAN+rVV10 at Γ, without spin. A cell counts as relaxed if no force is over 0.15 eV/Å. A learned potential proposes how the ions follow a strain or a field, and directions in which it slides are pinned. That can leave one cell's modulus a fifth too high. The moduli are Voigt's averages, an upper bound. Neighbours are counted within 0.4 Å of the sum of their covalent radii but not across four-membered rings, and their means are over the atoms. The mean bond length averages each kind of bond's median. The formation energy is from the elements' crystals, in the same build and at the same cutoff but on their own k-meshes, with no correction. The electrons' responses are plain r²SCAN's. ε∞ and the Born charges are by perturbation theory, on a shifted 2×2×2 mesh. The spectrum is the DFT code's, of independent electrons on a 2×2×2 mesh, with the empty bands raised by HSE06's shift. Tauc's line is fitted where α is 100,000 to 400,000 per cm. The index is at 1550 nm, from that spectrum alone. The index leaves out the defects' absorption, below the Tauc gap or under 0.25 eV in r²SCAN. From that cut up to the foot of the range of Tauc's fit, or to 0.2 eV above the cut if that is higher, ε₂ is capped by a curve of Tauc's form, (1 − cut/E)², which is scaled to meet the spectrum there, so that ε₂ falls to zero with no step. That shape is a choice. The cut, and the share of ε₂ that the cap keeps, are the whole glass's. A nearly gapless cell's index can be a fifth from the others'. In plain r²SCAN this cell's gap is 1.05 eV at Γ, but 0.87 eV on the spectrum's mesh, so a gap at Γ overstates its band gap.", "check_against_measurements": "None of these values has been checked against measurements.", "atoms_in_the_cell": {"Ga": 16, "Se": 81}, "density_g_per_cm3": 4.466, "youngs_modulus_gpa": null, "mean_coordination": 2.515, "mean_bond_length_angstrom": 2.39, "formation_energy_ev_per_atom": -0.187, "static_dielectric_constant": 11.212, "refractive_index": 2.705, "tauc_gap_ev": 1.401, "bulk_modulus_gpa": null, "shear_modulus_gpa": null, "electronic_dielectric_constant": 7.422, "hse06_gap_between_levels_at_gamma_ev": 1.584, "failures": [], "structure_relaxed_by_dft": {"cubic_cell_side_angstrom": 14.084, "positions_angstrom": {"Ga": [[9.994, 6.181, 0.142], [5.024, 11.032, 12.704], [6.328, 10.959, 9.403], [0.827, 0.23, 6.564], [13.312, 6.732, 5.405], [11.031, 4.243, 2.593], [6.628, 3.256, 13.15], [11.899, 1.228, 4.174], [10.399, 8.36, 3.873], [7.104, 9.988, 2.686], [3.42, 12.22, 7.461], [7.073, 9.819, 6.243], [2.382, 9.631, 12.802], [11.928, 12.502, 5.699], [5.781, 2.189, 10.251], [12.392, 11.561, 2.715]], "Se": [[7.401, 12.207, 3.51], [13.877, 11.29, 4.752], [9.588, 11.613, 0.355], [2.71, 2.961, 11.808], [12.47, 2.877, 10.062], [6.489, 1.453, 4.814], [6.768, 0.937, 8.439], [8.038, 9.838, 0.508], [11.518, 12.673, 10.231], [6.054, 5.597, 1.911], [10.8, 13.16, 3.607], [3.541, 1.209, 2.578], [6.147, 7.027, 7.89], [8.183, 0.497, 12.408], [13.351, 4.996, 10.534], [0.594, 9.655, 9.711], [4.781, 7.135, 3.18], [4.524, 8.515, 13.394], [5.834, 0.956, 12.533], [4.039, 10.068, 8.691], [6.926, 4.128, 10.991], [1.331, 7.398, 6.348], [11.324, 10.43, 10.954], [10.118, 3.007, 10.411], [2.83, 6.458, 10.933], [13.242, 5.159, 12.912], [0.511, 3.46, 5.08], [1.968, 6.876, 2.838], [12.5, 0.606, 6.507], [2.647, 4.314, 0.727], [11.468, 8.156, 5.946], [13.427, 12.391, 0.684], [1.35, 13.081, 4.464], [2.96, 3.473, 2.842], [4.748, 5.142, 7.833], [12.45, 9.242, 9.273], [1.327, 12.812, 8.336], [3.793, 12.191, 5.105], [7.905, 6.596, 13.147], [9.214, 13.067, 7.194], [4.776, 7.698, 11.137], [9.284, 3.1, 8.276], [12.746, 1.431, 12.766], [6.874, 3.738, 5.12], [13.559, 6.876, 2.876], [0.367, 0.111, 11.897], [9.411, 13.336, 9.588], [12.001, 7.112, 13.316], [3.467, 2.321, 9.691], [2.309, 0.923, 12.928], [5.307, 13.153, 8.857], [1.055, 8.005, 11.435], [9.066, 5.541, 7.961], [13.594, 1.613, 2.485], [1.826, 2.371, 6.727], [5.877, 1.291, 2.542], [4.813, 8.718, 6.776], [10.266, 3.672, 0.178], [2.499, 12.344, 0.889], [8.537, 7.695, 11.161], [10.097, 2.737, 4.113], [6.39, 12.08, 5.611], [10.064, 6.469, 9.832], [1.407, 10.217, 0.834], [4.737, 4.604, 5.555], [11.451, 9.504, 2.089], [12.242, 0.407, 0.876], [8.071, 3.125, 1.0], [2.031, 8.571, 4.452], [8.637, 13.744, 0.476], [3.044, 11.421, 11.384], [13.405, 4.508, 2.348], [4.855, 5.017, 14.013], [10.462, 11.109, 6.861], [4.831, 12.046, 0.803], [4.795, 9.353, 2.283], [9.702, 6.279, 2.597], [7.07, 10.998, 11.61], [12.8, 4.533, 6.206], [7.925, 8.484, 4.44], [8.01, 9.659, 8.374]]}}, "notes_on_the_results": {"why_null": "Values of youngs_modulus_gpa, bulk_modulus_gpa and shear_modulus_gpa that aren't known to be sound are left out."}, "run_times": ["melt and quench on a learned NEP in LAMMPS, and an anneal on PET-MAD-S 1.6, of which only 4 hot melts are used here, 6 runs (97 to 104 atoms): 668 to 908 s each on 4 vCPUs (AMD EPYC, Intel Xeon).", "r²SCAN+rVV10 dynamics in the DFT code, for one of a quench's four stages, 16 runs (97 to 104 atoms): 187 to 260 s each on one H100.", "r²SCAN+rVV10 relaxation, 4 runs (97 to 104 atoms): 235 to 684 s each on 8 vCPUs (Intel Xeon).", "r²SCAN optical spectrum and HSE06 levels in the DFT code, 4 runs (97 to 104 atoms): 341 to 524 s each on 16 vCPUs (Intel Xeon).", "r²SCAN+rVV10 elastic constants in the DFT code, with the ions' moves proposed by the learned potential PET-MAD-S 1.6, 4 runs (97 to 104 atoms): 179 to 290 s each on 16 vCPUs (AMD EPYC).", "r²SCAN response to a field in the DFT code, 3 runs (97 to 103 atoms): 21 to 23 s each on one H100.", "r²SCAN+rVV10 force constants in the DFT code, along moves proposed by the learned potential PET-MAD-S 1.6, 3 runs (97 to 103 atoms): 133 to 192 s each on 16 vCPUs (AMD EPYC)."]}